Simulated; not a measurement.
{"formula": "CaY2VO6", "space_group": "P1", "property": "band gap and magnetic moments under pressure", "method": {"name": "r²SCAN+U (U = 1 eV on V), from cells of slightly less and more volume with the shape and atoms relaxed, at 0 K", "program": "dft", "known_error": "In our tests of r²SCAN on nine mostly stiff crystals without moments, the gap's dE/d ln V was on average 1.0 eV from the measured one and its dE/dP 7 meV per GPa, though a soft crystal's error per GPa can be many times that, and those tests say nothing of a magnet's slopes."}, "notes": ["The remaining notes are on the crystal's structure and ground state.", "r²SCAN+U can choose the wrong magnetic order, or give one to a crystal that really has none.", "A U can give moments to a compound with one d electron that really has none, as it does the metal SrVO₃, and VO₂, whose ions really pair."], "caution": "The crystal's structure or ground state is in some doubt; see the notes after the results.", "structure": {"cell": {"a": 5.537, "b": 5.591, "c": 5.771, "alpha": 91.2, "beta": 117.74, "gamma": 119.62}, "sites": [["Ca", "1a", 0, 0, 0], ["Y", "1a", 0.5514, 0.273, 0.8287], ["Y", "1a", 0.5636, 0.7853, 0.3396], ["V", "1a", 0.976, 0.4855, 0.4646], ["O", "1a", 0.0673, 0.3938, 0.1976], ["O", "1a", 0.0703, 0.2265, 0.6615], ["O", "1a", 0.442, 0.8372, 0.6651], ["O", "1a", 0.5185, 0.1246, 0.1876], ["O", "1a", 0.8072, 0.675, 0.192], ["O", "1a", 0.8353, 0.5899, 0.6559]], "relaxed_in": "r²SCAN+U (U = 1 eV on V)", "starting_structure": "a calculated one from the Alexandria database"}, "values": {"gap_slope_with_pressure_meV_per_GPa": -10.1, "gap_slope_with_log_volume_eV": 1.3, "least_direct_gap_slope_with_log_volume_eV": 1.18, "log_moment_slope_with_log_volume": 0.34, "hydrostatic_bulk_modulus_GPa": 129}, "ground_state": {"method": "r²SCAN+U", "program": "dft", "energy_above_hull_meV_per_atom": 104, "band_gap_eV": 1.41, "magnetic_order": "ferromagnetic", "kind_of_order_is_decided_in_this_method": false}, "notes_on_the_results": {"notes": ["With 2% less and more volume (steps of 0.02 in ln V), and the shape and atoms relaxed, in the same magnetic order, the pressure changes by +2.66 and −2.48 GPa, which is a bulk modulus of 129 GPa. Each 1% of volume changes a by 0.19%, b by 0.22% and c by 0.48%, and the angles too.", "The r²SCAN+U gap changes by −25 meV when squeezed and by +27 meV when stretched, so dE/d ln V is 1.30 eV and dE/dP is −10.1 meV per GPa.", "The least direct gap changes by −23 meV when squeezed and by +25 meV when stretched, so its dE/d ln V is 1.18 eV and its dE/dP is −9.2 meV per GPa.", "The integral of the spin density's size, which is 0.12 μB per atom, changes by −0.66% when squeezed and by +0.70% when stretched, so d ln m/d ln V is 0.34. The net moment doesn't change.", "The remaining notes are on the crystal's structure and ground state.", "The magnetic order is undecided, since the lowest states are too close to rank with confidence.", "The gap depends on the order: in r²SCAN+U and on the same k-points, another state, with opposed spins and no net moment, has a gap that is 0.09 eV wider."]}, "run_times": {"this_property": ["r²SCAN+U relaxation in a fixed cell, 9 runs (10 atoms, 7×7×7 k-mesh, spin-polarised): from 29 s (1 step) to 2.4 min (6 steps) on 16 vCPUs (AMD EPYC), summing to 13 min.", "r²SCAN+U single point with band energies, 3 runs (10 atoms, 7×7×7 k-mesh, spin-polarised): from 22 s (bands at 135 k-points) to 34 s (bands at 129 k-points) on 16 vCPUs (AMD EPYC), summing to 79 s.", "Together these used 3.8 vCPU-hours."]}}